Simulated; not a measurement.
{"material": "amorphous Mg₂Nb₂O₇ on GaN", "family": "amorphous insulators on GaN and silicon carbide", "design": {"channel": "GaN", "host": "Mg", "guest": "Nb", "share": 0.5, "nitrogen": 0}, "what": "one periodic stack of amorphous Mg₂Nb₂O₇ and GaN(0001), with two interfaces", "formula": "Ga120Mg20Nb20H18N120O79", "method": "Quenched from the melt with the learned potential PET-MAD, and partly relaxed in r²SCAN with the channel's inner planes held. The barriers use this stack's line-up, HSE06 edges for the channel, and dielectric-dependent PBE0 edges for the vibrating glass. The channel is two mirrored halves, whose backs are capped with hydrogen and face each other across a gap.", "check_against_measurements": {"summary": "Barriers for holes were compared with 18 photoemission values from three groups, mostly of simple oxides on GaN. A change of insulator within one group's values was 0.63 eV off, against 1.03 eV for predicting no change, but among the metal oxides alone it was hardly better than predicting no change. Barriers for electrons failed the same check (1.6 eV off, no better than no change), and oxynitrides, the interface's own dipole and the other properties are unchecked.", "properties": {"barrier for holes": {"bar": "missed, with an error in a change of 0.63 eV, where 0.5 was allowed and predicting no change gives 1.03", "least_change_taken_as_resolved": "0.65 eV"}}, "failed": {"barrier for electrons": "an error in a change of 1.63 eV, against a bar of 0.50 and 1.60 for predicting no change"}}, "known_limit": "Against 12 measured cases on GaN and SiC, ten of this method's conduction edges were within about 0.8 eV, as often high as low. MgO's was about 3 eV too low, and that of an oxide of Al and Ti 1.5 eV too high. So a change in the barrier for electrons between insulators was no better than predicting none.", "caveats": ["By our own rule, a cell is partly crystallised if its cations' strongest Bragg peak is over half a perfect crystal's. Glassy ones have 0.15 to 0.4 of it, and some lie between.", "The hybrid's gaps of these glasses can miss those of real films by about 2 eV either way. Silica's is 9.9 eV against a measured 8.9 (Afanas'ev and Stesmans, 2000), and MgO's barriers on GaN are 2.3 eV for holes and 0.1 for electrons, against a measured 1.2 and 2.8 (Supardan and colleagues, 2019)."], "against_photoemission": "This very pair wasn't compared. In the check's MgO on GaN, the insulator's conduction edge over the channel's valence edge is 2.91 eV below one group's measured value, and the barrier for holes is 1.12 eV above one group's measured value. This design may miss by another amount.", "quench_ps": 13.8, "partly_crystallised": false, "strongest_bragg_peak_of_the_cations": 0.306, "barriers_ev": {"electrons": 0.676, "holes": 1.849}, "r2scan_gap_at_one_k_point_ev": 2.361, "largest_force_left_ev_angstrom": 0.567, "structure_from_learned_potential": {"lattice_angstrom": [[9.567, 5.524, 0.0], [-9.567, 5.524, 0.0], [0.0, 0.0, 46.949]], "sites_fractional": [["Ga", 0.002, 0.5015, 0.5993], ["Ga", 0.1682, 0.8349, 0.5974], ["Ga", 0.0042, 0.0025, 0.5984], ["Ga", 0.1704, 0.3346, 0.5969], ["Ga", 0.3348, 0.6689, 0.5985], ["Ga", 0.3376, 0.1707, 0.5972], ["Ga", 0.5048, 0.5028, 0.5959], ["Ga", 0.67, 0.8356, 0.598], ["Ga", 0.503, 0.002, 0.5958], ["Ga", 0.6723, 0.3371, 0.5991], ["Ga", 0.8393, 0.6713, 0.5992], ["Ga", 0.8329, 0.1649, 0.5962], ["N", 0.168, 0.6674, 0.5844], ["N", 0.3352, 0.0019, 0.5839], ["N", 0.17, 0.1686, 0.5836], ["N", 0.3355, 0.5034, 0.5839], ["N", 0.5022, 0.8334, 0.584], ["N", 0.5052, 0.3358, 0.5837], ["N", 0.6717, 0.67, 0.5843], ["N", 0.8365, 0.9997, 0.5837], ["N", 0.6685, 0.1683, 0.5832], ["N", 0.8376, 0.5036, 0.5846], ["N", 0.005, 0.8378, 0.5836], ["N", 0.0021, 0.3346, 0.5846], ["Ga", 0.1665, 0.6665, 0.5428], ["Ga", 0.3331, 0.0002, 0.5423], ["Ga", 0.1668, 0.1665, 0.5423], ["Ga", 0.3334, 0.5007, 0.5423], ["Ga", 0.5003, 0.8329, 0.5424], ["Ga", 0.5012, 0.3335, 0.5424], ["Ga", 0.6681, 0.6676, 0.5426], ["Ga", 0.8339, 0.9997, 0.5424], ["Ga", 0.6669, 0.1675, 0.5421], ["Ga", 0.834, 0.5008, 0.5431], ["Ga", 0.0004, 0.8339, 0.5426], ["Ga", 0.0003, 0.3341, 0.5427], ["N", 0.0, 0.5, 0.5287], ["N", 0.1667, 0.8333, 0.5287], ["N", 0.0, 0.0, 0.5287], ["N", 0.1667, 0.3333, 0.5287], ["N", 0.3333, 0.6667, 0.5287], ["N", 0.3333, 0.1667, 0.5287], ["N", 0.5, 0.5, 0.5287], ["N", 0.6667, 0.8333, 0.5287], ["N", 0.5, 0.0, 0.5287], ["N", 0.6667, 0.3333, 0.5287], ["N", 0.8333, 0.6667, 0.5287], ["N", 0.8333, 0.1667, 0.5287], ["Ga", 0.0, 0.5, 0.487], ["Ga", 0.1667, 0.8333, 0.487], ["Ga", 0.0, 0.0, 0.487], ["Ga", 0.1667, 0.3333, 0.487], ["Ga", 0.3333, 0.6667, 0.487], ["Ga", 0.3333, 0.1667, 0.487], ["Ga", 0.5, 0.5, 0.487], ["Ga", 0.6667, 0.8333, 0.487], ["Ga", 0.5, 0.0, 0.487], ["Ga", 0.6667, 0.3333, 0.487], ["Ga", 0.8333, 0.6667, 0.487], ["Ga", 0.8333, 0.1667, 0.487], ["N", 0.1667, 0.6667, 0.4733], ["N", 0.3333, 1.0, 0.4733], ["N", 0.1667, 0.1667, 0.4733], ["N", 0.3333, 0.5, 0.4733], ["N", 0.5, 0.8333, 0.4733], ["N", 0.5, 0.3333, 0.4733], ["N", 0.6667, 0.6667, 0.4733], ["N", 0.8333, 1.0, 0.4733], ["N", 0.6667, 0.1667, 0.4733], ["N", 0.8333, 0.5, 0.4733], ["N", 0.0, 0.8333, 0.4733], ["N", 1.0, 0.3333, 0.4733], ["Ga", 0.1667, 0.6667, 0.4317], ["Ga", 0.3333, 1.0, 0.4317], ["Ga", 0.1667, 0.1667, 0.4317], ["Ga", 0.3333, 0.5, 0.4317], ["Ga", 0.5, 0.8333, 0.4317], ["Ga", 0.5, 0.3333, 0.4317], ["Ga", 0.6667, 0.6667, 0.4317], ["Ga", 0.8333, 1.0, 0.4317], ["Ga", 0.6667, 0.1667, 0.4317], ["Ga", 0.8333, 0.5, 0.4317], ["Ga", 0.0, 0.8333, 0.4317], ["Ga", 1.0, 0.3333, 0.4317], ["N", 0.0, 0.5, 0.418], ["N", 0.1667, 0.8333, 0.418], ["N", 0.0, 0.0, 0.418], ["N", 0.1667, 0.3333, 0.418], ["N", 0.3333, 0.6667, 0.418], ["N", 0.3333, 0.1667, 0.418], ["N", 0.5, 0.5, 0.418], ["N", 0.6667, 0.8333, 0.418], ["N", 0.5, 0.0, 0.418], ["N", 0.6667, 0.3333, 0.418], ["N", 0.8333, 0.6667, 0.418], ["N", 0.8333, 0.1667, 0.418], ["Ga", 0.0, 0.5, 0.3763], ["Ga", 0.1667, 0.8333, 0.3763], ["Ga", 0.0, 0.0, 0.3763], ["Ga", 0.1667, 0.3333, 0.3763], ["Ga", 0.3333, 0.6667, 0.3763], ["Ga", 0.3333, 0.1667, 0.3763], ["Ga", 0.5, 0.5, 0.3763], ["Ga", 0.6667, 0.8333, 0.3763], ["Ga", 0.5, 0.0, 0.3763], ["Ga", 0.6667, 0.3333, 0.3763], ["Ga", 0.8333, 0.6667, 0.3763], ["Ga", 0.8333, 0.1667, 0.3763], ["N", 0.1667, 0.6667, 0.3627], ["N", 0.3333, 1.0, 0.3627], ["N", 0.1667, 0.1667, 0.3627], ["N", 0.3333, 0.5, 0.3627], ["N", 0.5, 0.8333, 0.3627], ["N", 0.5, 0.3333, 0.3627], ["N", 0.6667, 0.6667, 0.3627], ["N", 0.8333, 1.0, 0.3627], ["N", 0.6667, 0.1667, 0.3627], ["N", 0.8333, 0.5, 0.3627], ["N", 0.0, 0.8333, 0.3627], ["N", 1.0, 0.3333, 0.3627], ["H", 0.3333, 1.0, 0.341], ["H", 0.1667, 0.1667, 0.341], ["H", 0.3333, 0.5, 0.341], ["H", 0.5, 0.8333, 0.341], ["H", 0.6667, 0.6667, 0.341], ["H", 0.6667, 0.1667, 0.341], ["H", 0.8333, 0.5, 0.341], ["H", 0.0, 0.8333, 0.341], ["H", 1.0, 0.3333, 0.341], ["Ga", 0.9988, 0.4963, 0.0033], ["Ga", 0.1661, 0.8325, 0.0004], ["Ga", 0.0015, 0.9958, 0.9995], ["Ga", 0.1704, 0.328, 0.9964], ["Ga", 0.3339, 0.6669, 0.0006], ["Ga", 0.3372, 0.1696, 0.9971], ["Ga", 0.5029, 0.5005, 0.0003], ["Ga", 0.6685, 0.8335, 0.002], ["Ga", 0.5042, 0.0019, 0.0008], ["Ga", 0.6703, 0.3344, 0.9997], ["Ga", 0.8357, 0.665, 0.0009], ["Ga", 0.8371, 0.1663, 0.0011], ["N", 0.1681, 0.667, 0.0141], ["N", 0.3347, 0.0004, 0.012], ["N", 0.1682, 0.1627, 0.0126], ["N", 0.3325, 0.4985, 0.0125], ["N", 0.4991, 0.8329, 0.0142], ["N", 0.5015, 0.3334, 0.0138], ["N", 0.6693, 0.6672, 0.0141], ["N", 0.8374, 0.9989, 0.0141], ["N", 0.6709, 0.1678, 0.0142], ["N", 0.8349, 0.4998, 0.0149], ["N", 0.0012, 0.8316, 0.0143], ["N", 0.0059, 0.331, 0.0131], ["Ga", 0.1675, 0.6674, 0.0556], ["Ga", 0.3336, 0.001, 0.0545], ["Ga", 0.1674, 0.1664, 0.0543], ["Ga", 0.3327, 0.499, 0.0546], ["Ga", 0.4996, 0.8334, 0.0557], ["Ga", 0.4999, 0.333, 0.0549], ["Ga", 0.6668, 0.6662, 0.0555], ["Ga", 0.8345, 0.9999, 0.0555], ["Ga", 0.6675, 0.1674, 0.0555], ["Ga", 0.8328, 0.4997, 0.0559], ["Ga", 0.0001, 0.8334, 0.0555], ["Ga", 0.0017, 0.3323, 0.0551], ["N", 0.0, 0.5, 0.069], ["N", 0.1667, 0.8333, 0.069], ["N", 0.0, 0.0, 0.069], ["N", 0.1667, 0.3333, 0.069], ["N", 0.3333, 0.6667, 0.069], ["N", 0.3333, 0.1667, 0.069], ["N", 0.5, 0.5, 0.069], ["N", 0.6667, 0.8333, 0.069], ["N", 0.5, 0.0, 0.069], ["N", 0.6667, 0.3333, 0.069], ["N", 0.8333, 0.6667, 0.069], ["N", 0.8333, 0.1667, 0.069], ["Ga", 0.0, 0.5, 0.1106], ["Ga", 0.1667, 0.8333, 0.1106], ["Ga", 0.0, 0.0, 0.1106], ["Ga", 0.1667, 0.3333, 0.1106], ["Ga", 0.3333, 0.6667, 0.1106], ["Ga", 0.3333, 0.1667, 0.1106], ["Ga", 0.5, 0.5, 0.1106], ["Ga", 0.6667, 0.8333, 0.1106], ["Ga", 0.5, 0.0, 0.1106], ["Ga", 0.6667, 0.3333, 0.1106], ["Ga", 0.8333, 0.6667, 0.1106], ["Ga", 0.8333, 0.1667, 0.1106], ["N", 0.1667, 0.6667, 0.1243], ["N", 0.3333, 1.0, 0.1243], ["N", 0.1667, 0.1667, 0.1243], ["N", 0.3333, 0.5, 0.1243], ["N", 0.5, 0.8333, 0.1243], ["N", 0.5, 0.3333, 0.1243], ["N", 0.6667, 0.6667, 0.1243], ["N", 0.8333, 1.0, 0.1243], ["N", 0.6667, 0.1667, 0.1243], ["N", 0.8333, 0.5, 0.1243], ["N", 0.0, 0.8333, 0.1243], ["N", 1.0, 0.3333, 0.1243], ["Ga", 0.1667, 0.6667, 0.166], ["Ga", 0.3333, 1.0, 0.166], ["Ga", 0.1667, 0.1667, 0.166], ["Ga", 0.3333, 0.5, 0.166], ["Ga", 0.5, 0.8333, 0.166], ["Ga", 0.5, 0.3333, 0.166], ["Ga", 0.6667, 0.6667, 0.166], ["Ga", 0.8333, 1.0, 0.166], ["Ga", 0.6667, 0.1667, 0.166], ["Ga", 0.8333, 0.5, 0.166], ["Ga", 0.0, 0.8333, 0.166], ["Ga", 1.0, 0.3333, 0.166], ["N", 0.0, 0.5, 0.1796], ["N", 0.1667, 0.8333, 0.1796], ["N", 0.0, 0.0, 0.1796], ["N", 0.1667, 0.3333, 0.1796], ["N", 0.3333, 0.6667, 0.1796], ["N", 0.3333, 0.1667, 0.1796], ["N", 0.5, 0.5, 0.1796], ["N", 0.6667, 0.8333, 0.1796], ["N", 0.5, 0.0, 0.1796], ["N", 0.6667, 0.3333, 0.1796], ["N", 0.8333, 0.6667, 0.1796], ["N", 0.8333, 0.1667, 0.1796], ["Ga", 0.0, 0.5, 0.2213], ["Ga", 0.1667, 0.8333, 0.2213], ["Ga", 0.0, 0.0, 0.2213], ["Ga", 0.1667, 0.3333, 0.2213], ["Ga", 0.3333, 0.6667, 0.2213], ["Ga", 0.3333, 0.1667, 0.2213], ["Ga", 0.5, 0.5, 0.2213], ["Ga", 0.6667, 0.8333, 0.2213], ["Ga", 0.5, 0.0, 0.2213], ["Ga", 0.6667, 0.3333, 0.2213], ["Ga", 0.8333, 0.6667, 0.2213], ["Ga", 0.8333, 0.1667, 0.2213], ["N", 0.1667, 0.6667, 0.2349], ["N", 0.3333, 1.0, 0.2349], ["N", 0.1667, 0.1667, 0.2349], ["N", 0.3333, 0.5, 0.2349], ["N", 0.5, 0.8333, 0.2349], ["N", 0.5, 0.3333, 0.2349], ["N", 0.6667, 0.6667, 0.2349], ["N", 0.8333, 1.0, 0.2349], ["N", 0.6667, 0.1667, 0.2349], ["N", 0.8333, 0.5, 0.2349], ["N", 0.0, 0.8333, 0.2349], ["N", 1.0, 0.3333, 0.2349], ["H", 0.3333, 1.0, 0.2566], ["H", 0.1667, 0.1667, 0.2566], ["H", 0.3333, 0.5, 0.2566], ["H", 0.5, 0.8333, 0.2566], ["H", 0.6667, 0.6667, 0.2566], ["H", 0.6667, 0.1667, 0.2566], ["H", 0.8333, 0.5, 0.2566], ["H", 0.0, 0.8333, 0.2566], ["H", 1.0, 0.3333, 0.2566], ["O", 0.6046, 0.1901, 0.7798], ["O", 0.4864, 0.1837, 0.7321], ["O", 0.1382, 0.8016, 0.9604], ["O", 0.3241, 0.5316, 0.794], ["O", 0.8259, 0.1514, 0.6357], ["O", 0.3716, 0.9157, 0.8864], ["O", 0.8317, 0.7711, 0.7363], ["O", 0.6475, 0.8449, 0.9632], ["O", 0.6695, 0.4141, 0.8313], ["Nb", 0.2293, 0.8221, 0.8204], ["Mg", 0.5382, 0.198, 0.9394], ["O", 0.0108, 0.0143, 0.6377], ["Nb", 0.0132, 0.4724, 0.7806], ["O", 0.4057, 0.5249, 0.9138], ["O", 0.3672, 0.863, 0.7382], ["Mg", 0.069, 0.127, 0.9298], ["O", 0.2122, 0.1935, 0.6854], ["Mg", 0.1832, 0.8991, 0.8805], ["Nb", 0.2681, 0.3676, 0.7759], ["O", 0.324, 0.679, 0.9596], ["O", 0.0076, 0.9099, 0.6891], ["O", 0.869, 0.7035, 0.6369], ["Mg", 0.1583, 0.4925, 0.6634], ["Nb", 0.007, 0.9367, 0.7276], ["Mg", 0.429, 0.0308, 0.7612], ["O", 0.5141, 0.5198, 0.9611], ["O", 0.333, 0.682, 0.6382], ["O", 0.7973, 0.7446, 0.913], ["O", 0.5261, 0.3524, 0.9181], ["Nb", 0.0757, 0.5504, 0.874], ["O", 0.9969, 0.3185, 0.6812], ["Mg", 0.8424, 0.3279, 0.6577], ["O", 0.23, 0.2601, 0.9038], ["O", 0.3376, 0.9995, 0.6797], ["Nb", 0.8382, 0.8544, 0.8177], ["O", 0.4424, 0.3658, 0.7922], ["O", 0.3426, 0.1821, 0.6366], ["O", 0.1935, 0.6968, 0.6853], ["Mg", 0.9165, 0.1912, 0.7137], ["O", 0.3673, 0.1934, 0.9585], ["O", 0.2077, 0.0714, 0.7367], ["O", 0.3434, 0.3649, 0.7385], ["Mg", 0.0065, 0.1747, 0.6569], ["O", 0.6816, 0.3256, 0.6372], ["O", 0.0146, 0.5, 0.9637], ["Nb", 0.3438, 0.8533, 0.6613], ["O", 0.878, 0.8714, 0.8577], ["O", 0.4886, 0.5036, 0.6352], ["O", 0.852, 0.4679, 0.7679], ["Mg", 0.9589, 0.1602, 0.7821], ["O", 0.8257, 0.9987, 0.8039], ["Mg", 0.4978, 0.6796, 0.9403], ["O", 0.5993, 0.8505, 0.9125], ["O", 0.8676, 0.0388, 0.9112], ["Nb", 0.7552, 0.6161, 0.7105], ["O", 0.0802, 0.9519, 0.9083], ["Nb", 0.7731, 0.8758, 0.8906], ["Nb", 0.1944, 0.7394, 0.7263], ["Mg", 0.6769, 0.5038, 0.9432], ["O", 0.5399, 0.0281, 0.9614], ["O", 0.8413, 0.6652, 0.9614], ["O", 0.9599, 0.0714, 0.7404], ["O", 0.2087, 0.5159, 0.857], ["Nb", 0.687, 0.3045, 0.7497], ["O", 0.6495, 0.8869, 0.8616], ["Nb", 0.3499, 0.2262, 0.7171], ["O", 0.9161, 0.3168, 0.8046], ["O", 0.1789, 0.8387, 0.6378], ["O", 0.9968, 0.8793, 0.8016], ["O", 0.675, 0.6787, 0.684], ["Mg", 0.7631, 0.2975, 0.8332], ["O", 0.496, 0.9954, 0.6358], ["Mg", 0.5173, 0.1897, 0.6587], ["O", 0.0028, 0.9656, 0.9598], ["Nb", 0.3664, 0.3524, 0.9326], ["O", 0.908, 0.4136, 0.8636], ["O", 0.1401, 0.5235, 0.911], ["O", 0.1571, 0.1987, 0.7961], ["O", 0.1039, 0.6316, 0.8037], ["O", 0.6161, 0.1257, 0.8515], ["Mg", 0.3669, 0.6226, 0.8307], ["O", 0.8899, 0.5951, 0.693], ["Mg", 0.8424, 0.8423, 0.6579], ["O", 0.2807, 0.9457, 0.7893], ["Mg", 0.1757, 0.0197, 0.6589], ["O", 0.2219, 0.9689, 0.8409], ["O", 0.0492, 0.6946, 0.9134], ["Mg", 0.9984, 0.663, 0.6567], ["O", 0.6841, 0.3487, 0.9617], ["Nb", 0.5559, 0.9882, 0.8772], ["O", 0.4747, 0.323, 0.6838], ["O", 0.0061, 0.5024, 0.639], ["Mg", 0.3051, 0.4337, 0.8794], ["Mg", 0.1867, 0.0457, 0.8058], ["O", 0.3399, 0.4992, 0.6793], ["O", 0.1797, 0.332, 0.6369], ["Nb", 0.6832, 0.012, 0.9416], ["Nb", 0.9842, 0.8119, 0.9354], ["O", 0.5047, 0.8511, 0.679], ["O", 0.0877, 0.3478, 0.7645], ["O", 0.8392, 0.1407, 0.9617], ["O", 0.6722, 0.8442, 0.6378], ["Nb", 0.3518, 0.3618, 0.6594], ["O", 0.829, 0.0224, 0.684], ["O", 0.7911, 0.2382, 0.734], ["O", 0.6534, 0.455, 0.7325], ["O", 0.0815, 0.8068, 0.7378], ["O", 0.1909, 0.302, 0.9582], ["Nb", 0.5626, 0.4839, 0.8199], ["Nb", 0.6798, 0.0106, 0.6637], ["O", 0.667, 0.156, 0.6788], ["O", 0.1105, 0.7188, 0.8574], ["O", 0.1322, 0.5777, 0.7464], ["O", 0.3802, 0.8065, 0.8294], ["Nb", 0.1465, 0.6344, 0.9422], ["Mg", 0.5119, 0.6753, 0.6608], ["O", 0.4493, 0.5046, 0.8473], ["O", 0.6358, 0.1067, 0.9111], ["O", 0.6809, 0.6733, 0.808]]}, "structure_after_r2scan": {"lattice_angstrom": [[9.567, 5.524, 0.0], [-9.567, 5.524, 0.0], [0.0, 0.0, 46.949]], "sites_fractional": [["Ga", 0.9988, 0.5006, 0.5991], ["Ga", 0.1659, 0.8344, 0.5973], ["Ga", 0.0011, 0.0016, 0.5982], ["Ga", 0.1677, 0.3337, 0.597], ["Ga", 0.3317, 0.6685, 0.5986], ["Ga", 0.3347, 0.1702, 0.5973], ["Ga", 0.5013, 0.5014, 0.5962], ["Ga", 0.6667, 0.8347, 0.5981], ["Ga", 0.4998, 0.0011, 0.5961], ["Ga", 0.6691, 0.3361, 0.5992], ["Ga", 0.8365, 0.6704, 0.5991], ["Ga", 0.8295, 0.1637, 0.5962], ["N", 0.1655, 0.6669, 0.5844], ["N", 0.3329, 0.0017, 0.584], ["N", 0.1672, 0.1679, 0.5837], ["N", 0.3327, 0.5028, 0.5841], ["N", 0.4995, 0.833, 0.5842], ["N", 0.5024, 0.3353, 0.5839], ["N", 0.6683, 0.669, 0.5846], ["N", 0.8333, 0.9988, 0.5838], ["N", 0.6654, 0.1672, 0.5834], ["N", 0.8346, 0.5027, 0.5846], ["N", 0.0025, 0.8371, 0.5837], ["N", 0.9993, 0.3334, 0.5848], ["Ga", 0.1663, 0.6664, 0.5428], ["Ga", 0.3329, 0.0002, 0.5424], ["Ga", 0.1665, 0.1664, 0.5424], ["Ga", 0.3331, 0.5007, 0.5424], ["Ga", 0.5, 0.8329, 0.5425], ["Ga", 0.5009, 0.3334, 0.5425], ["Ga", 0.6677, 0.6674, 0.5428], ["Ga", 0.8335, 0.9995, 0.5424], ["Ga", 0.6665, 0.1673, 0.5422], ["Ga", 0.8335, 0.5005, 0.5431], ["Ga", 0.0002, 0.8338, 0.5426], ["Ga", 0.0, 0.3339, 0.5427], ["N", 0.0, 0.5, 0.5287], ["N", 0.1667, 0.8333, 0.5287], ["N", 0.0, 0.0, 0.5287], ["N", 0.1667, 0.3333, 0.5287], ["N", 0.3333, 0.6667, 0.5287], ["N", 0.3333, 0.1667, 0.5287], ["N", 0.5, 0.5, 0.5287], ["N", 0.6667, 0.8333, 0.5287], ["N", 0.5, 0.0, 0.5287], ["N", 0.6667, 0.3333, 0.5287], ["N", 0.8333, 0.6667, 0.5287], ["N", 0.8333, 0.1667, 0.5287], ["Ga", 0.0, 0.5, 0.487], ["Ga", 0.1667, 0.8333, 0.487], ["Ga", 0.0, 0.0, 0.487], ["Ga", 0.1667, 0.3333, 0.487], ["Ga", 0.3333, 0.6667, 0.487], ["Ga", 0.3333, 0.1667, 0.487], ["Ga", 0.5, 0.5, 0.487], ["Ga", 0.6667, 0.8333, 0.487], ["Ga", 0.5, 0.0, 0.487], ["Ga", 0.6667, 0.3333, 0.487], ["Ga", 0.8333, 0.6667, 0.487], ["Ga", 0.8333, 0.1667, 0.487], ["N", 0.1667, 0.6667, 0.4733], ["N", 0.3333, 1.0, 0.4733], ["N", 0.1667, 0.1667, 0.4733], ["N", 0.3333, 0.5, 0.4733], ["N", 0.5, 0.8333, 0.4733], ["N", 0.5, 0.3333, 0.4733], ["N", 0.6667, 0.6667, 0.4733], ["N", 0.8333, 1.0, 0.4733], ["N", 0.6667, 0.1667, 0.4733], ["N", 0.8333, 0.5, 0.4733], ["N", 0.0, 0.8333, 0.4733], ["N", 1.0, 0.3333, 0.4733], ["Ga", 0.1667, 0.6667, 0.4317], ["Ga", 0.3333, 1.0, 0.4317], ["Ga", 0.1667, 0.1667, 0.4317], ["Ga", 0.3333, 0.5, 0.4317], ["Ga", 0.5, 0.8333, 0.4317], ["Ga", 0.5, 0.3333, 0.4317], ["Ga", 0.6667, 0.6667, 0.4317], ["Ga", 0.8333, 1.0, 0.4317], ["Ga", 0.6667, 0.1667, 0.4317], ["Ga", 0.8333, 0.5, 0.4317], ["Ga", 0.0, 0.8333, 0.4317], ["Ga", 1.0, 0.3333, 0.4317], ["N", 0.0, 0.5, 0.418], ["N", 0.1667, 0.8333, 0.418], ["N", 0.0, 0.0, 0.418], ["N", 0.1667, 0.3333, 0.418], ["N", 0.3333, 0.6667, 0.418], ["N", 0.3333, 0.1667, 0.418], ["N", 0.5, 0.5, 0.418], ["N", 0.6667, 0.8333, 0.418], ["N", 0.5, 0.0, 0.418], ["N", 0.6667, 0.3333, 0.418], ["N", 0.8333, 0.6667, 0.418], ["N", 0.8333, 0.1667, 0.418], ["Ga", 0.0, 0.5, 0.3763], ["Ga", 0.1667, 0.8333, 0.3763], ["Ga", 0.0, 0.0, 0.3763], ["Ga", 0.1667, 0.3333, 0.3763], ["Ga", 0.3333, 0.6667, 0.3763], ["Ga", 0.3333, 0.1667, 0.3763], ["Ga", 0.5, 0.5, 0.3763], ["Ga", 0.6667, 0.8333, 0.3763], ["Ga", 0.5, 0.0, 0.3763], ["Ga", 0.6667, 0.3333, 0.3763], ["Ga", 0.8333, 0.6667, 0.3763], ["Ga", 0.8333, 0.1667, 0.3763], ["N", 0.1667, 0.6667, 0.3627], ["N", 0.3333, 1.0, 0.3627], ["N", 0.1667, 0.1667, 0.3627], ["N", 0.3333, 0.5, 0.3627], ["N", 0.5, 0.8333, 0.3627], ["N", 0.5, 0.3333, 0.3627], ["N", 0.6667, 0.6667, 0.3627], ["N", 0.8333, 1.0, 0.3627], ["N", 0.6667, 0.1667, 0.3627], ["N", 0.8333, 0.5, 0.3627], ["N", 0.0, 0.8333, 0.3627], ["N", 1.0, 0.3333, 0.3627], ["H", 0.3333, 1.0, 0.341], ["H", 0.1667, 0.1667, 0.341], ["H", 0.3333, 0.5, 0.341], ["H", 0.5, 0.8333, 0.341], ["H", 0.6667, 0.6667, 0.341], ["H", 0.6667, 0.1667, 0.341], ["H", 0.8333, 0.5, 0.341], ["H", 0.0, 0.8333, 0.341], ["H", 1.0, 0.3333, 0.341], ["Ga", 0.9973, 0.4956, 0.0029], ["Ga", 0.1651, 0.8309, 0.0009], ["Ga", 0.0009, 0.9967, 0.9995], ["Ga", 0.1687, 0.3284, 0.9981], ["Ga", 0.3314, 0.6658, 0.0002], ["Ga", 0.3349, 0.1675, 0.9981], ["Ga", 0.4999, 0.4984, 1.0], ["Ga", 0.665, 0.832, 0.0008], ["Ga", 0.503, 0.0015, 0.0003], ["Ga", 0.668, 0.3339, 0.9983], ["Ga", 0.8322, 0.6636, 0.001], ["Ga", 0.8332, 0.1633, 0.9989], ["N", 0.1662, 0.6651, 0.0142], ["N", 0.3334, 0.9987, 0.0125], ["N", 0.1665, 0.1621, 0.0133], ["N", 0.3317, 0.4994, 0.013], ["N", 0.4969, 0.8318, 0.0139], ["N", 0.5003, 0.3326, 0.0136], ["N", 0.6665, 0.6663, 0.0138], ["N", 0.8346, 0.9976, 0.0133], ["N", 0.6702, 0.168, 0.0135], ["N", 0.8329, 0.4986, 0.0144], ["N", 0.9992, 0.8307, 0.014], ["N", 0.0011, 0.3284, 0.0126], ["Ga", 0.1673, 0.6671, 0.0557], ["Ga", 0.3336, 0.0007, 0.0547], ["Ga", 0.1671, 0.1661, 0.0547], ["Ga", 0.3329, 0.4995, 0.0548], ["Ga", 0.4993, 0.8333, 0.0554], ["Ga", 0.5001, 0.3331, 0.0548], ["Ga", 0.6663, 0.6664, 0.0553], ["Ga", 0.834, 0.0, 0.055], ["Ga", 0.6677, 0.1677, 0.0549], ["Ga", 0.8322, 0.4994, 0.0556], ["Ga", 0.9997, 0.8333, 0.0554], ["Ga", 0.0004, 0.3316, 0.0549], ["N", 0.0, 0.5, 0.069], ["N", 0.1667, 0.8333, 0.069], ["N", 0.0, 0.0, 0.069], ["N", 0.1667, 0.3333, 0.069], ["N", 0.3333, 0.6667, 0.069], ["N", 0.3333, 0.1667, 0.069], ["N", 0.5, 0.5, 0.069], ["N", 0.6667, 0.8333, 0.069], ["N", 0.5, 0.0, 0.069], ["N", 0.6667, 0.3333, 0.069], ["N", 0.8333, 0.6667, 0.069], ["N", 0.8333, 0.1667, 0.069], ["Ga", 0.0, 0.5, 0.1106], ["Ga", 0.1667, 0.8333, 0.1106], ["Ga", 0.0, 0.0, 0.1106], ["Ga", 0.1667, 0.3333, 0.1106], ["Ga", 0.3333, 0.6667, 0.1106], ["Ga", 0.3333, 0.1667, 0.1106], ["Ga", 0.5, 0.5, 0.1106], ["Ga", 0.6667, 0.8333, 0.1106], ["Ga", 0.5, 0.0, 0.1106], ["Ga", 0.6667, 0.3333, 0.1106], ["Ga", 0.8333, 0.6667, 0.1106], ["Ga", 0.8333, 0.1667, 0.1106], ["N", 0.1667, 0.6667, 0.1243], ["N", 0.3333, 1.0, 0.1243], ["N", 0.1667, 0.1667, 0.1243], ["N", 0.3333, 0.5, 0.1243], ["N", 0.5, 0.8333, 0.1243], ["N", 0.5, 0.3333, 0.1243], ["N", 0.6667, 0.6667, 0.1243], ["N", 0.8333, 1.0, 0.1243], ["N", 0.6667, 0.1667, 0.1243], ["N", 0.8333, 0.5, 0.1243], ["N", 0.0, 0.8333, 0.1243], ["N", 1.0, 0.3333, 0.1243], ["Ga", 0.1667, 0.6667, 0.166], ["Ga", 0.3333, 1.0, 0.166], ["Ga", 0.1667, 0.1667, 0.166], ["Ga", 0.3333, 0.5, 0.166], ["Ga", 0.5, 0.8333, 0.166], ["Ga", 0.5, 0.3333, 0.166], ["Ga", 0.6667, 0.6667, 0.166], ["Ga", 0.8333, 1.0, 0.166], ["Ga", 0.6667, 0.1667, 0.166], ["Ga", 0.8333, 0.5, 0.166], ["Ga", 0.0, 0.8333, 0.166], ["Ga", 1.0, 0.3333, 0.166], ["N", 0.0, 0.5, 0.1796], ["N", 0.1667, 0.8333, 0.1796], ["N", 0.0, 0.0, 0.1796], ["N", 0.1667, 0.3333, 0.1796], ["N", 0.3333, 0.6667, 0.1796], ["N", 0.3333, 0.1667, 0.1796], ["N", 0.5, 0.5, 0.1796], ["N", 0.6667, 0.8333, 0.1796], ["N", 0.5, 0.0, 0.1796], ["N", 0.6667, 0.3333, 0.1796], ["N", 0.8333, 0.6667, 0.1796], ["N", 0.8333, 0.1667, 0.1796], ["Ga", 0.0, 0.5, 0.2213], ["Ga", 0.1667, 0.8333, 0.2213], ["Ga", 0.0, 0.0, 0.2213], ["Ga", 0.1667, 0.3333, 0.2213], ["Ga", 0.3333, 0.6667, 0.2213], ["Ga", 0.3333, 0.1667, 0.2213], ["Ga", 0.5, 0.5, 0.2213], ["Ga", 0.6667, 0.8333, 0.2213], ["Ga", 0.5, 0.0, 0.2213], ["Ga", 0.6667, 0.3333, 0.2213], ["Ga", 0.8333, 0.6667, 0.2213], ["Ga", 0.8333, 0.1667, 0.2213], ["N", 0.1667, 0.6667, 0.2349], ["N", 0.3333, 1.0, 0.2349], ["N", 0.1667, 0.1667, 0.2349], ["N", 0.3333, 0.5, 0.2349], ["N", 0.5, 0.8333, 0.2349], ["N", 0.5, 0.3333, 0.2349], ["N", 0.6667, 0.6667, 0.2349], ["N", 0.8333, 1.0, 0.2349], ["N", 0.6667, 0.1667, 0.2349], ["N", 0.8333, 0.5, 0.2349], ["N", 0.0, 0.8333, 0.2349], ["N", 1.0, 0.3333, 0.2349], ["H", 0.3333, 1.0, 0.2566], ["H", 0.1667, 0.1667, 0.2566], ["H", 0.3333, 0.5, 0.2566], ["H", 0.5, 0.8333, 0.2566], ["H", 0.6667, 0.6667, 0.2566], ["H", 0.6667, 0.1667, 0.2566], ["H", 0.8333, 0.5, 0.2566], ["H", 0.0, 0.8333, 0.2566], ["H", 1.0, 0.3333, 0.2566], ["O", 0.5842, 0.1516, 0.7782], ["O", 0.4723, 0.1625, 0.7318], ["O", 0.1352, 0.7996, 0.9611], ["O", 0.3479, 0.5103, 0.7986], ["O", 0.8173, 0.1476, 0.6358], ["O", 0.3301, 0.8656, 0.8889], ["O", 0.8161, 0.7582, 0.7356], ["O", 0.6346, 0.8342, 0.962], ["O", 0.6547, 0.3633, 0.833], ["Nb", 0.2115, 0.7854, 0.8219], ["Mg", 0.5244, 0.1878, 0.9388], ["O", 0.0036, 0.0109, 0.6376], ["Nb", 0.9839, 0.4391, 0.7807], ["O", 0.3826, 0.503, 0.9136], ["O", 0.3279, 0.8197, 0.7389], ["Mg", 0.0313, 0.0938, 0.9248], ["O", 0.204, 0.1882, 0.6856], ["Mg", 0.1369, 0.8413, 0.8817], ["Nb", 0.2649, 0.3457, 0.7798], ["O", 0.3133, 0.67, 0.959], ["O", 0.997, 0.9032, 0.6889], ["O", 0.8632, 0.7, 0.637], ["Mg", 0.1506, 0.4883, 0.663], ["Nb", 0.9933, 0.9258, 0.7273], ["Mg", 0.4051, 0.9988, 0.7602], ["O", 0.5028, 0.5109, 0.9608], ["O", 0.3279, 0.6801, 0.6384], ["O", 0.7454, 0.6963, 0.9119], ["O", 0.5034, 0.3366, 0.9178], ["Nb", 0.0666, 0.496, 0.8693], ["O", 0.9892, 0.3145, 0.681], ["Mg", 0.8352, 0.3249, 0.6577], ["O", 0.2074, 0.2328, 0.9053], ["O", 0.3304, 0.997, 0.68], ["Nb", 0.8218, 0.8186, 0.8158], ["O", 0.4261, 0.3141, 0.7947], ["O", 0.3362, 0.1803, 0.6368], ["O", 0.1778, 0.6893, 0.6844], ["Mg", 0.9123, 0.1888, 0.7138], ["O", 0.3541, 0.182, 0.9593], ["O", 0.1953, 0.0539, 0.7354], ["O", 0.3355, 0.345, 0.7415], ["Mg", 0.998, 0.1704, 0.6567], ["O", 0.674, 0.3215, 0.6373], ["O", 0.0085, 0.5013, 0.9632], ["Nb", 0.3359, 0.8499, 0.662], ["O", 0.8507, 0.8429, 0.8564], ["O", 0.4789, 0.4967, 0.6355], ["O", 0.8145, 0.4381, 0.7743], ["Mg", 0.9495, 0.1381, 0.7832], ["O", 0.807, 0.9606, 0.8014], ["Mg", 0.4819, 0.6626, 0.9393], ["O", 0.5676, 0.8283, 0.9116], ["O", 0.8281, 0.0005, 0.9095], ["Nb", 0.7419, 0.6023, 0.7104], ["O", 0.0303, 0.9185, 0.9064], ["Nb", 0.7387, 0.8286, 0.889], ["Nb", 0.1546, 0.7065, 0.7259], ["Mg", 0.6616, 0.5013, 0.9397], ["O", 0.5309, 0.0221, 0.9611], ["O", 0.8278, 0.6615, 0.9612], ["O", 0.9509, 0.0626, 0.7406], ["O", 0.2151, 0.4791, 0.8555], ["Nb", 0.6712, 0.2837, 0.751], ["O", 0.5876, 0.7949, 0.8618], ["Nb", 0.3413, 0.2134, 0.7176], ["O", 0.8913, 0.2742, 0.8027], ["O", 0.1751, 0.8378, 0.6377], ["O", 0.985, 0.8492, 0.8014], ["O", 0.6625, 0.6657, 0.6838], ["Mg", 0.739, 0.2383, 0.8335], ["O", 0.4893, 0.9919, 0.6362], ["Mg", 0.5092, 0.1863, 0.6588], ["O", 0.0019, 0.9673, 0.9599], ["Nb", 0.3442, 0.3352, 0.9341], ["O", 0.9008, 0.3487, 0.8612], ["O", 0.1141, 0.5077, 0.9092], ["O", 0.144, 0.1706, 0.798], ["O", 0.0936, 0.595, 0.8037], ["O", 0.59, 0.0591, 0.851], ["Mg", 0.3988, 0.6154, 0.8353], ["O", 0.8852, 0.5921, 0.6936], ["Mg", 0.8347, 0.837, 0.658], ["O", 0.2709, 0.9144, 0.7917], ["Mg", 0.168, 0.0168, 0.6589], ["O", 0.1892, 0.9203, 0.8428], ["O", 0.0419, 0.6967, 0.9151], ["Mg", 0.9927, 0.6599, 0.6568], ["O", 0.6722, 0.3474, 0.9602], ["Nb", 0.5084, 0.9219, 0.877], ["O", 0.4656, 0.3169, 0.6846], ["O", 0.9991, 0.499, 0.6388], ["Mg", 0.3074, 0.3969, 0.8785], ["Mg", 0.1734, 0.0154, 0.8076], ["O", 0.3308, 0.4951, 0.6799], ["O", 0.1725, 0.328, 0.6371], ["Nb", 0.6661, 0.9972, 0.9389], ["Nb", 0.9797, 0.8041, 0.9387], ["O", 0.497, 0.8483, 0.6796], ["O", 0.0937, 0.3411, 0.7687], ["O", 0.825, 0.1299, 0.9594], ["O", 0.6651, 0.8412, 0.6382], ["Nb", 0.3432, 0.3575, 0.6603], ["O", 0.8212, 0.0189, 0.6842], ["O", 0.7984, 0.2421, 0.7366], ["O", 0.645, 0.4367, 0.7318], ["O", 0.0607, 0.792, 0.7386], ["O", 0.1906, 0.3113, 0.9601], ["Nb", 0.5555, 0.44, 0.8207], ["Nb", 0.6723, 0.008, 0.664], ["O", 0.6597, 0.1531, 0.6795], ["O", 0.0791, 0.6619, 0.857], ["O", 0.0721, 0.5351, 0.7438], ["O", 0.3628, 0.7777, 0.8353], ["Nb", 0.1394, 0.6263, 0.9402], ["Mg", 0.5029, 0.6711, 0.6611], ["O", 0.4575, 0.4682, 0.8499], ["O", 0.5996, 0.0701, 0.9089], ["O", 0.6733, 0.6304, 0.8081]]}, "definitions": "The barrier for holes is the channel's valence edge less the insulator's, and that for electrons is the insulator's conduction edge less the channel's. By our own rule, the glass's valence edge passes over one filled level for every 20 anions, which in oxides usually puts it 0.2 to 0.7 eV under the highest, and with nitrogen can put it further. Its conduction edge passes over up to as many empty levels that are spread over fewer than ten atoms.", "run_times": ["r²SCAN and HSE06 on the channel's crystal (4 atoms): 11 s on 16 vCPUs (Intel Xeon).", "melt, quench and vibrations of the glass with PET-MAD, 6 runs (110 atoms): 2,274 to 3,875 s each on 4 vCPUs (AMD EPYC).", "r²SCAN relaxation of the glass in the DFT code, 6 runs (110 atoms): 249 to 923 s each on 16 vCPUs (AMD EPYC, Intel Xeon).", "levels of the glass in the DFT code, once with HSE06 and twice with dielectric-dependent PBE0, 6 runs (110 atoms): 264 to 522 s each on 16 vCPUs (AMD EPYC, Intel Xeon).", "melt and quench of the insulator on the channel with PET-MAD, 10 runs (287 atoms): 657 to 1,606 s each on 16 vCPUs (AMD EPYC, Intel Xeon).", "r²SCAN relaxation of the stack in the DFT code, 10 runs (377 atoms): 458 to 777 s each on 16 vCPUs (AMD EPYC, Intel Xeon)."]}